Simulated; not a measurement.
{"formula": "Mg2Rh2Zn3", "space_group": "C2/m", "property": "Bader charges", "method": {"name": "r²SCAN, with Bader's analysis of the density", "program": "our DFT code", "known_error": "In our tests on over 100 crystals, our DFT code's and VASP's mean charges of an element differed by 0.01 e in the median, and by about 0.3 e at most, in perchlorates, where our DFT code's match a calculation with all the electrons."}, "notes": ["Sites are numbered by element in the order of the structure's list, and are given only where an element's atoms differ by 0.05 e or more.", "A Bader charge is not an oxidation state: in a salt it's usually smaller, and in an alloy it also counts how the atoms share the space.", "Our own script averages the atoms' charges, and gives any maximum of the density on a bond between two like atoms of a non-metal or metalloid to those atoms.", "Electrons between the atoms, as in an electride, count as an atom's unless the density has a maximum there."], "values": {"mean_charges_e": {"Mg": 1.55, "Rh": -1.57, "Zn": 0.01}, "charges_of_unlike_sites_e": {"Zn1": 0.2, "Zn2": -0.08}, "mean_basin_volumes_Å3": {"Mg": 5.8, "Rh": 24.3, "Zn": 14.2}}, "structure": {"cell": {"a": 9.728, "b": 3.163, "c": 6.744, "beta": 97.9}, "sites": [["Mg", "4i", 0.1267, 0, 0.4282], ["Rh", "4i", 0.4148, 0, 0.2582], ["Zn", "2a", 0, 0, 0], ["Zn", "4i", 0.2903, 0, 0.8672]], "relaxed_in": "r²SCAN", "starting_structure": "a calculated one from the Alexandria database"}, "ground_state": {"method": "r²SCAN", "program": "our DFT code", "energy_above_hull_meV_per_atom": 38, "magnetic_order": "none"}, "run_times": {"this_property": ["Our DFT code, r²SCAN single point with Bader charges (7 atoms, 960 k-points): 9 s on 16 vCPUs (AMD EPYC)."]}}